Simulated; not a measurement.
{"formula": "Pb3As2Te2S4", "space_group": "R-3m", "property": "effective masses", "method": {"name": "r²SCAN+rVV10 without spin–orbit coupling or phonons, as the bare bands' conductivity masses, averaged over each edge's carriers at 300 K", "program": "The DFT code and BoltzTraP2 26.3.1", "known_error": "Without spin–orbit coupling, masses in compounds of Tl, Pb, Bi, Po or At can be far off, and in our tests on two lead chalcogenides were about four times the measured ones or more."}, "notes": ["A carrier's mass is the harmonic mean over directions.", "The distance to the next band is the least at one k-point, among the states within 0.1 eV of the edge.", "A density-of-states mass gives the effective density of states at 300 K, and can lie under the conductivity mass where a band isn't parabolic.", "Spin–orbit coupling on its heavy atoms can change the masses markedly.", "Coordinates of k are in the reciprocal axes of the conventional cell.", "The remaining notes are on the crystal's structure and ground state.", "The ground state's two gaps alone don't show whether spin–orbit coupling has inverted the bands.", "Without spin–orbit coupling, the gap in r²SCAN+rVV10 of a compound of Pb, Bi or Po can be far wider than the real one, as it is in PbTe and Bi₂Te₃.", "With spin–orbit coupling a gap in r²SCAN+rVV10 is usually too narrow, unless the bands are inverted, so it needn't be nearer the real one than the gap without."], "caution": "Some of these results are doubtful; see the notes after them.", "values": {"electron_mass_mₑ": 0.21, "electron_masses_by_direction_mₑ": {"in the ab plane": 0.22, "along c": 0.2}, "electron_density_of_states_mass_mₑ": 0.19, "effective_density_of_conduction_states_at_300_K_per_cm3": 2e+18, "conduction_bottom_at": "zone-boundary point k = (0, 0, 1.5)", "distance_to_the_next_conduction_band_eV": 0.43, "hole_mass_mₑ": 0.35, "hole_masses_by_direction_mₑ": {"in the ab plane": 0.38, "along c": 0.29}, "hole_density_of_states_mass_mₑ": 0.38, "effective_density_of_valence_states_at_300_K_per_cm3": 5.9e+18, "valence_top_at": "zone-boundary point k = (0, 0, 1.5)", "distance_to_the_next_valence_band_eV": 0.43}, "structure": {"cell": {"a": 4.052, "c": 60.168}, "sites": [["Pb", "3a", 0, 0, 0], ["Pb", "6c", 0, 0, 0.2739], ["As", "6c", 0, 0, 0.4474], ["Te", "6c", 0, 0, 0.1935], ["S", "6c", 0, 0, 0.0884], ["S", "6c", 0, 0, 0.3629]], "relaxed_in": "r²SCAN+rVV10", "starting_structure": "a calculated one, made by putting other elements into a structure from the Materials Project or the Crystallography Open Database and relaxing it with the learned potential PET-OMat"}, "ground_state": {"method": "r²SCAN+rVV10", "program": "dft", "energy_above_hull_meV_per_atom": 37, "magnetic_order": "none"}, "notes_on_the_results": {"notes": ["Spin–orbit coupling may invert these bands, which would make these masses false."]}, "run_times": {"this_property": ["r²SCAN+rVV10 single point with band energies (11 atoms, 100 k-points, bands at 28 k-points): 16 s on 4 vCPUs (Intel Xeon).", "r²SCAN+rVV10 single point with band energies, 5 runs (11 atoms, 100 k-points): from 14 s (bands at 118 k-points) to 23 s (bands at 320 k-points) on 16 vCPUs (Intel Xeon), summing to 93 s.", "BoltzTraP2, band interpolation and Boltzmann transport (11 atoms, 4 bands, 362 irreducible k-points): 11 s on 4 vCPUs (Intel Xeon).", "Together these used 27 vCPU-minutes."]}}